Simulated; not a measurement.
{"formula": "Rb3HBrCl", "space_group": "P2_1/m", "property": "electric field gradients and quadrupole couplings", "method": {"name": "r²SCAN+rVV10", "program": "dft", "known_error": "In our tests on 74 crystals, 83 quadrupole couplings of various elements lay typically 10% from the measured ones, and within 25% four times in five, though small ones can be far off."}, "notes": ["The gradients are for atoms at rest. Vzz is the tensor's principal value of largest size. A coupling is the size of eQVzz/h, for the isotope's tabulated quadrupole moment Q (Stone, IAEA, INDC(NDS)-0833, 2021). A site's number counts its element's sites in the structure's order.", "Our tests had no ²H.", "The remaining notes are on the crystal's structure and ground state.", "The gap in r²SCAN+rVV10 is typically 20 to 30% too narrow, by our tests."], "caution": "Some of these results are doubtful; see the notes after them.", "structure": {"cell": {"a": 7.871, "b": 4.536, "c": 11.692, "beta": 101.97}, "sites": [["Rb", "2e", 0.0436, 0.25, 0.1717], ["Rb", "2e", 0.223, 0.25, 0.5161], ["Rb", "2e", 0.5622, 0.25, 0.1746], ["H", "2e", 0.8699, 0.25, 0.3609], ["Br", "2e", 0.6508, 0.25, 0.683], ["Cl", "2e", 0.2366, 0.25, 0.9496]], "relaxed_in": "r²SCAN+rVV10", "starting_structure": "a calculated one from the Alexandria database"}, "values": {"sites": {"Rb1": {"Vzz_1e21_V_per_m2": -2.68, "asymmetry": 0.06, "isotope": "87Rb", "quadrupole_coupling_size_MHz": 8.66, "highest_NQR_line_MHz": 4.33}, "Rb2": {"Vzz_1e21_V_per_m2": -2.09, "asymmetry": 0.54, "isotope": "87Rb", "quadrupole_coupling_size_MHz": 6.73, "highest_NQR_line_MHz": 3.53}, "Rb3": {"Vzz_1e21_V_per_m2": -1.87, "asymmetry": 0.39, "isotope": "87Rb", "quadrupole_coupling_size_MHz": 6.02, "highest_NQR_line_MHz": 3.09}, "H": {"Vzz_1e21_V_per_m2": -0.029, "asymmetry": 0.96, "isotope": "2H", "quadrupole_coupling_size_MHz": 0.002, "highest_NQR_line_MHz": 0.002}, "Br": {"Vzz_1e21_V_per_m2": 0.37, "asymmetry": 0.41, "isotope": "79Br", "quadrupole_coupling_size_MHz": 2.76, "highest_NQR_line_MHz": 1.42}, "Cl": {"Vzz_1e21_V_per_m2": 0.35, "asymmetry": 0.09, "Vzz_axis": "at 43° to its shortest bond (to Rb)", "isotope": "35Cl", "quadrupole_coupling_size_MHz": 0.692, "highest_NQR_line_MHz": 0.347}}}, "ground_state": {"method": "r²SCAN+rVV10", "program": "dft", "energy_above_hull_meV_per_atom": 23, "magnetic_order": "none"}, "notes_on_the_results": {"notes": ["By Löwdin's projections, Cl's p orbital along the axis of Vzz holds 1.94 electrons, and the two across it 1.94 each on average. These counts move charge from anions to cations, so they compare only between sites with like neighbours, and to about 0.03 electron. In our tests an imbalance of under 0.2 electron followed the gradient poorly.", "Where the asymmetry is near 1, Vzz's sign and axis say little."]}, "run_times": {"this_property": ["r²SCAN+rVV10 single point with electric field gradients (12 atoms, 96 k-points): 14 s on 16 vCPUs (Intel Xeon).", "r²SCAN+rVV10 single point (12 atoms, 96 k-points): 12 s on 16 vCPUs (Intel Xeon).", "Together these used 6.9 vCPU-minutes."]}}